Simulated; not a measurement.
{"series": "Scattering at the faces of W (bcc), with a thin quenched layer of Ta", "what_changes": "the face", "about": "These values are gathered from the members' own records, and the series may have further members that aren't given here. A pair of members is compared in the methods that have both. The methods disagree on it if two put it in opposite orders, each by more than any stated margin, and it's otherwise too close to tell if one is within that margin. Signs are counted likewise. A percentage is null where the mean size is within the margin. Agreement between methods doesn't show that they're right.", "quantities": [{"quantity": "drift_lost", "methods_and_checks": ["Plane-wave PAW DFT in the DFT code gave the probabilities with which the face reflects each Bloch state at the Fermi level of a half-infinite crystal into each other one. Boltzmann's equation then gave what that costs a current along the face, with the crystal's own band velocities and one mean free path for all states. Nothing is fitted. Structures were relaxed in r²SCAN (with rVV10 under a sheet), in cells about 1 nm wide, but for steps and ordered layers. A learned potential first relaxed any defects and roughness, and annealed or melted any cover that was laid at random, which may have ordered. All methods share those structures. Faces and their endings were chosen by their geometry, and not by their energies. drift_lost is 0 for a face that keeps every electron's velocity along it, and 1 for a diffuse one, and it passes 1 where electrons are turned back. One minus it is the specularity that gives a thick film the same resistivity under Fuchs' boundary condition on this crystal's own Fermi surface. That isn't the one that the free-electron formula would fit, nor the share that keeps its wavevector. The added resistivity times the thickness is for one such face on a film that is much thicker than the mean free path, and doesn't depend on that path. Both are means over the current's directions in the face, unless one is named. A point defect's cross-section is the rise in drift_lost over the flat bare face's, times the area for each defect. The atoms are frozen. Left out are roughness on scales beyond the cell, any conduction by surface states or by a covering layer itself, collisions while an electron lingers at the face, and a thin film's own quantised bands. This method missed its lab check. The main method differed from 14 measured rises in resistivity of thin single-crystal films, of 6 elemental metals, by a factor of 1.8 on average (all too low), with a guessed roughness or cover and the other face diffuse. In the one magnet it was over fourfold too low. It differed from 12 measured effects of covering or roughening a face by a factor of 2.0 on average, and on differences between one metal's covers did hardly better than predicting none. Nearly all of those measurements are from one laboratory. No compound has a firm check. Earlier calculations of scattering at faces missed too. For adsorbates in eight small cells, a cutoff of 570 eV, a thicker slab and a denser self-consistent mesh each moved drift_lost by at most 1.5%, four times the summed k-points by at most 3% (but one bare face's by 7%), and a deeper and finer relaxation by at most 6%. Cells 1.5 times as wide moved it by at most 3% for four rough faces and by +13% for an oxidised one, and raised four lone adsorbates' cross-sections by 0 to 23%. A smearing of 0.2 eV can itself change a face's reflections. Quantum wave packets, in tight-binding models fitted to DFT, were run on wide unrelaxed films 4 to 10 nm thick, with a lifetime of 15 fs. Their rise over the bulk's resistivity was the following multiple of this model's for the same finite film: 1.07 to 1.4 for rough Cu(111) and Cu(100), 1.4 to 1.6 for rough Rh(111), 1.6 to 2.4 for rough Mo(100), 0.8 to 0.9 for flat Cu(111), 1.2 to 1.3 for flat Rh(111), and 1.6 to 1.9 for flat Mo(100). On flat Cu(100) they gave a rise of 2 to 4%, where this model gives under 0.5%."], "members": [{"member": "W(110)", "note": "So thin a metal can crystallise as it cools, and its scattering then hangs on how its count of atoms fits the cell. Here each sample formed planes, of 16+16 atoms. The two samples have the same energy within 5 meV, and are probably one ordered structure, so their mean isn't one over disorder.", "r²SCAN": 0.022, "PBEsol": 0.032, "LAK": 0.015, "PBEsol+SOC": 0.036}, {"member": "W(100)", "note": "In this cell the flat bare face is reconstructed, with its outermost atoms 0.27 Å rms off the crystal's period. It may differ in another cell or when warm. So thin a metal can crystallise as it cools, and its scattering then hangs on how its count of atoms fits the cell. Here each sample formed planes, of 16+16+16 atoms. The two samples have the same energy within 5 meV, and are probably one ordered structure, so their mean isn't one over disorder.", "r²SCAN": 0.602, "PBEsol": 0.612, "LAK": 0.612, "PBEsol+SOC": 0.576}], "agreement": {"margin": 0.02, "all methods": {"on_each_member's_sign": {"agree": 1, "disagree": 0, "too_close_to_tell": 1}, "on_each_pair's_order": {"agree": 1, "disagree": 0}}, "PBEsol against r²SCAN": {"on_each_member's_sign": {"agree": 2, "disagree": 0}, "on_each_pair's_order": {"agree": 1, "disagree": 0}, "mean_difference": 0.01, "mean_absolute_difference_as_percent_of_the_mean_size": 3.2, "mean_absolute_difference_in_changes_between_members_as_percent_of_their_mean_size": 0.0}, "LAK against r²SCAN": {"on_each_member's_sign": {"agree": 1, "disagree": 0, "too_close_to_tell": 1}, "on_each_pair's_order": {"agree": 1, "disagree": 0}, "mean_difference": 0.0015, "mean_absolute_difference_as_percent_of_the_mean_size": 2.7, "mean_absolute_difference_in_changes_between_members_as_percent_of_their_mean_size": 2.9}, "PBEsol+SOC against r²SCAN": {"on_each_member's_sign": {"agree": 2, "disagree": 0}, "on_each_pair's_order": {"agree": 1, "disagree": 0}, "mean_difference": -0.006, "mean_absolute_difference_as_percent_of_the_mean_size": 6.4, "mean_absolute_difference_in_changes_between_members_as_percent_of_their_mean_size": 6.9}}}, {"quantity": "one face's added resistivity times the film's thickness, in µΩ cm nm", "methods_and_checks": ["Plane-wave PAW DFT in the DFT code gave the probabilities with which the face reflects each Bloch state at the Fermi level of a half-infinite crystal into each other one. Boltzmann's equation then gave what that costs a current along the face, with the crystal's own band velocities and one mean free path for all states. Nothing is fitted. Structures were relaxed in r²SCAN (with rVV10 under a sheet), in cells about 1 nm wide, but for steps and ordered layers. A learned potential first relaxed any defects and roughness, and annealed or melted any cover that was laid at random, which may have ordered. All methods share those structures. Faces and their endings were chosen by their geometry, and not by their energies. drift_lost is 0 for a face that keeps every electron's velocity along it, and 1 for a diffuse one, and it passes 1 where electrons are turned back. One minus it is the specularity that gives a thick film the same resistivity under Fuchs' boundary condition on this crystal's own Fermi surface. That isn't the one that the free-electron formula would fit, nor the share that keeps its wavevector. The added resistivity times the thickness is for one such face on a film that is much thicker than the mean free path, and doesn't depend on that path. Both are means over the current's directions in the face, unless one is named. A point defect's cross-section is the rise in drift_lost over the flat bare face's, times the area for each defect. The atoms are frozen. Left out are roughness on scales beyond the cell, any conduction by surface states or by a covering layer itself, collisions while an electron lingers at the face, and a thin film's own quantised bands. This method missed its lab check. The main method differed from 14 measured rises in resistivity of thin single-crystal films, of 6 elemental metals, by a factor of 1.8 on average (all too low), with a guessed roughness or cover and the other face diffuse. In the one magnet it was over fourfold too low. It differed from 12 measured effects of covering or roughening a face by a factor of 2.0 on average, and on differences between one metal's covers did hardly better than predicting none. Nearly all of those measurements are from one laboratory. No compound has a firm check. Earlier calculations of scattering at faces missed too. For adsorbates in eight small cells, a cutoff of 570 eV, a thicker slab and a denser self-consistent mesh each moved drift_lost by at most 1.5%, four times the summed k-points by at most 3% (but one bare face's by 7%), and a deeper and finer relaxation by at most 6%. Cells 1.5 times as wide moved it by at most 3% for four rough faces and by +13% for an oxidised one, and raised four lone adsorbates' cross-sections by 0 to 23%. A smearing of 0.2 eV can itself change a face's reflections. Quantum wave packets, in tight-binding models fitted to DFT, were run on wide unrelaxed films 4 to 10 nm thick, with a lifetime of 15 fs. Their rise over the bulk's resistivity was the following multiple of this model's for the same finite film: 1.07 to 1.4 for rough Cu(111) and Cu(100), 1.4 to 1.6 for rough Rh(111), 1.6 to 2.4 for rough Mo(100), 0.8 to 0.9 for flat Cu(111), 1.2 to 1.3 for flat Rh(111), and 1.6 to 1.9 for flat Mo(100). On flat Cu(100) they gave a rise of 2 to 4%, where this model gives under 0.5%."], "members": [{"member": "W(110)", "note": "So thin a metal can crystallise as it cools, and its scattering then hangs on how its count of atoms fits the cell. Here each sample formed planes, of 16+16 atoms. The two samples have the same energy within 5 meV, and are probably one ordered structure, so their mean isn't one over disorder.", "r²SCAN": 0.31, "PBEsol": 0.43, "LAK": 0.25, "PBEsol+SOC": 0.57}, {"member": "W(100)", "note": "In this cell the flat bare face is reconstructed, with its outermost atoms 0.27 Å rms off the crystal's period. It may differ in another cell or when warm. So thin a metal can crystallise as it cools, and its scattering then hangs on how its count of atoms fits the cell. Here each sample formed planes, of 16+16+16 atoms. The two samples have the same energy within 5 meV, and are probably one ordered structure, so their mean isn't one over disorder.", "r²SCAN": 11.7, "PBEsol": 10.59, "LAK": 14.04, "PBEsol+SOC": 11.64}], "agreement": {"margin": 0.3, "all methods": {"on_each_member's_sign": {"agree": 1, "disagree": 0, "too_close_to_tell": 1}, "on_each_pair's_order": {"agree": 1, "disagree": 0}}, "PBEsol against r²SCAN": {"on_each_member's_sign": {"agree": 2, "disagree": 0}, "on_each_pair's_order": {"agree": 1, "disagree": 0}, "mean_difference": -0.495, "mean_absolute_difference_as_percent_of_the_mean_size": 10.2, "mean_absolute_difference_in_changes_between_members_as_percent_of_their_mean_size": 10.8}, "LAK against r²SCAN": {"on_each_member's_sign": {"agree": 1, "disagree": 0, "too_close_to_tell": 1}, "on_each_pair's_order": {"agree": 1, "disagree": 0}, "mean_difference": 1.14, "mean_absolute_difference_as_percent_of_the_mean_size": 20.0, "mean_absolute_difference_in_changes_between_members_as_percent_of_their_mean_size": 21.1}, "PBEsol+SOC against r²SCAN": {"on_each_member's_sign": {"agree": 2, "disagree": 0}, "on_each_pair's_order": {"agree": 1, "disagree": 0}, "mean_difference": 0.1, "mean_absolute_difference_as_percent_of_the_mean_size": 2.7, "mean_absolute_difference_in_changes_between_members_as_percent_of_their_mean_size": 2.8}}}]}